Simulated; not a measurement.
{"material": "amorphous SiO₂/largely crystalline HfO₂ with an oxide layer of 50% Lu and 50% Nb, at 3.6×10¹⁴ cations/cm²", "family": "thinner and thicker dipole layers between amorphous silica and largely crystalline hafnia", "design": {"dopant": "Lu", "codopant": "Nb", "share": 50, "cations": 4}, "added_cations_1e14_per_cm2": {"Lu": 1.81, "Nb": 1.81}, "method": "Learned potentials made this structure. NEP89 quenched the two films, and PET-MAD relaxed them, and then, with every mass set to 25 u, melted the middle of the stack at 5000 K, held it at 3200 K for 4.5 ps, cooled it to 1400 K in 9 ps and then to 100 K, and relaxed it. r²SCAN at 500 eV (PAW, Γ point, dipole correction) then relaxed it for up to 12 steps, towards 0.12 eV/Å. Atoms tagged 0 stayed where the potentials put them, and those tagged 2 moved as one body. The undoped stacks' and crystalline oxides' values were calculated beforehand in the DFT code, with the same PAW files. A threshold shift is the vacuum step of a blank, which is the same stack with a layer of HfO₂, less this stack's. The blank's layer has as many cations as this one. What HSE06 adds to the blank is taken from a blank with eight. No cell was tested for whether bonds still join the silica to the hafnia.", "check_against_measurements": "At this dose the method failed its check. With La, Al and Y, mean shifts from the blank were 0.165 V off, where predicting no shift gives 0.166, though the three came out in the measured order. From the stack with no layer, which wasn't the check's zero, they were 0.05 V off. The measured values were interpolated or scaled from other doses, and the other elements and quantities are unchecked at this one. No measured shift was compared for Lu. No measured shift was compared for Nb.", "limits": "There is no silicon channel, gate metal or fixed charge, and the layer was put at the interface by hand. The potentials have no explicit long-range electrostatics. PET-MAD's energies favour large dipoles more than r²SCAN's do, so it probably exaggerates differences between layers. The slab's free faces can set its gap. The melt's height is fixed by an assumed volume for each oxide, which the added thickness mostly repeats.", "note": "This is one small glass. Its step scatters from glass to glass by 0.6 to 1.2 V, depending on the layer, so only the mean of many is a prediction. A state's shares are as the DFT code divides it among the atoms, and another division would give other shares.", "zero_of_the_shifts": "The blank only adds HfO₂ to HfO₂, which should shift nothing, yet its vacuum step lies 0.21 ± 0.05 V from that of the stack with no layer, for an unknown cause. So the zero of these shifts is unsure by about that much, and those from the blank were mostly more negative than the measured ones. This layer's mean shift is negative from the blank and positive from the stack with no layer, so the calculation doesn't show which way it moves a threshold.", "threshold_shift_of_all_cells_V": {"mean": -0.045, "standard_error": 0.076, "cells": 127, "mean_from_the_stack_with_no_layer": 0.175}, "r2SCAN": {"vacuum_step_hafnia_less_silica_eV": -1.472, "slab_gap_eV": 3.77, "highest_filled_state_shares": {"Si": 0.01, "O": 0.9, "Hf": 0.04, "Lu": 0.04, "Nb": 0.0}, "lowest_empty_state_shares": {"Si": 0.0, "O": 0.31, "Hf": 0.06, "Lu": 0.01, "Nb": 0.61}, "threshold_shift_V": 0.783, "largest_force_left_eV_per_angstrom": 0.117, "dopants": {"Lu": {"effective_coordination_number": 5.68, "oxygen_bond_angstrom": 2.231, "share_of_its_oxygens_on_Si": 0.18, "share_of_its_oxygens_on_Hf": 0.82}, "Nb": {"effective_coordination_number": 5.39, "oxygen_bond_angstrom": 1.959, "share_of_its_oxygens_on_Si": 0.09, "share_of_its_oxygens_on_Hf": 0.91}}, "Si_O_Si_bridges": 45, "oxygens_on_one_Si": 6, "O_O_bonds": 0}, "structure_from_the_learned_potentials": {"cell_angstrom": [10.5, 10.5, 28.0], "elements": "Si O O O O O O O O O Si O Si O O Si Si Si O O O O Si O O O O O Si O O Si O O O Si Si O O O O O O O O Si O Si O O Si Si Si O Si Si Si Si O O Si O O Si O O O Si O O Si O O O Hf Hf Hf O O Hf Hf O O O O Hf O O O Hf O O Hf O O O Hf O O Hf Hf Hf O Hf O O O O Hf O Hf O O O Hf Hf O O O O Hf O Hf O Hf O O O O Hf O O O O O O O Hf O O O O Hf Hf O O O Lu O O Lu O O Nb O Nb", "tags": "101111111000101100001001001001001111110001001000101111111000110011000111211211111111222211121212121221211221222221112122212122121222112111211222111111111111", "positions_angstrom": [[6.57, 4.331, 11.811], [1.604, 3.578, 8.764], [9.039, 1.481, 9.904], [0.206, 3.042, 10.851], [7.687, 5.468, 12.118], [8.02, 9.659, 9.944], [7.102, 0.293, 12.248], [5.819, 4.678, 10.418], [5.476, 9.418, 10.733], [5.848, 6.997, 9.127], [1.526, 3.075, 7.231], [8.261, 9.441, 5.5], [7.806, 1.72, 12.592], [1.726, 1.472, 7.166], [9.801, 6.913, 12.148], [0.489, 7.999, 12.001], [8.939, 3.014, 6.146], [4.393, 4.19, 7.173], [9.164, 0.213, 7.623], [5.529, 4.785, 6.115], [3.761, 0.918, 10.504], [5.599, 0.946, 6.329], [9.341, 0.075, 6.006], [0.153, 9.316, 12.828], [7.541, 5.536, 7.684], [2.897, 3.779, 6.568], [3.89, 1.41, 13.019], [0.413, 10.182, 5.744], [8.28, 0.438, 8.944], [1.928, 7.262, 12.582], [4.138, 5.215, 8.406], [7.196, 8.347, 6.132], [1.536, 5.298, 10.888], [7.431, 8.129, 11.936], [0.737, 0.362, 10.041], [10.353, 1.458, 10.928], [1.389, 9.438, 9.615], [5.595, 4.384, 13.09], [1.435, 9.415, 7.984], [3.192, 10.084, 6.096], [8.231, 4.339, 5.443], [9.461, 1.333, 12.412], [5.116, 2.912, 7.869], [6.744, 0.899, 8.658], [8.368, 6.722, 9.892], [7.1, 5.345, 6.125], [7.702, 2.66, 7.17], [7.386, 6.855, 8.628], [2.902, 9.099, 10.116], [7.171, 6.848, 5.445], [1.533, 3.773, 10.355], [4.889, 5.809, 9.726], [2.956, 1.64, 11.703], [7.266, 2.884, 11.592], [4.227, 9.999, 9.91], [8.323, 6.824, 11.518], [7.016, 9.528, 11.222], [1.708, 10.411, 6.727], [7.702, 8.119, 7.662], [9.097, 1.572, 5.354], [4.354, 4.536, 14.13], [1.816, 1.715, 15.074], [4.488, 10.1, 8.324], [6.295, 1.896, 7.467], [0.573, 8.276, 10.39], [4.412, 5.943, 14.996], [5.653, 8.899, 6.15], [4.717, 10.113, 6.715], [10.487, 3.394, 6.657], [2.84, 3.13, 11.079], [2.651, 5.917, 11.889], [3.902, 6.331, 10.918], [4.709, 5.972, 22.645], [3.679, 6.115, 18.789], [10.488, 5.994, 17.02], [6.148, 9.476, 21.119], [2.732, 0.831, 18.614], [4.42, 3.124, 15.028], [6.362, 9.547, 18.979], [7.624, 0.656, 18.541], [2.583, 4.334, 18.545], [1.437, 1.234, 12.197], [9.39, 5.273, 15.479], [3.868, 2.47, 18.748], [2.268, 5.974, 22.594], [0.898, 2.475, 21.113], [9.96, 9.474, 22.645], [5.033, 0.725, 20.827], [9.129, 3.393, 17.406], [5.113, 2.65, 17.052], [6.426, 0.765, 16.95], [10.282, 7.725, 20.831], [7.881, 7.69, 18.469], [5.034, 7.724, 20.832], [8.836, 9.472, 18.804], [10.284, 4.225, 20.829], [5.2, 9.516, 17.124], [2.268, 2.475, 22.587], [9.441, 0.959, 17.655], [8.814, 4.223, 22.222], [6.151, 2.474, 21.124], [7.716, 4.31, 18.545], [9.96, 5.974, 22.645], [2.533, 7.702, 18.439], [6.631, 2.519, 18.92], [5.034, 4.223, 20.831], [2.309, 0.722, 20.632], [7.561, 2.359, 14.049], [0.899, 5.975, 21.119], [2.268, 9.478, 22.592], [3.562, 4.222, 22.219], [7.519, 2.477, 22.601], [7.562, 4.22, 20.638], [6.486, 5.944, 18.92], [0.392, 0.482, 13.969], [8.423, 3.57, 15.436], [7.561, 0.73, 20.638], [1.252, 2.49, 18.938], [7.56, 7.724, 20.637], [4.709, 9.474, 22.643], [3.562, 0.723, 22.217], [1.148, 6.014, 18.91], [6.148, 5.973, 21.121], [6.55, 7.92, 16.995], [3.563, 7.723, 22.22], [7.518, 9.478, 22.592], [4.072, 4.31, 17.207], [2.312, 4.226, 20.633], [9.525, 7.874, 17.134], [8.813, 7.724, 22.221], [9.962, 2.473, 22.642], [10.282, 0.724, 20.827], [1.055, 9.222, 18.926], [3.706, 9.561, 18.596], [4.709, 2.472, 22.646], [3.065, 4.943, 13.132], [8.976, 5.89, 18.461], [0.427, 2.333, 16.872], [7.519, 5.975, 22.594], [9.91, 2.257, 15.133], [6.722, 4.085, 16.69], [2.311, 7.724, 20.637], [0.898, 9.474, 21.117], [8.814, 0.724, 22.222], [10.178, 9.956, 15.556], [2.206, 9.868, 14.32], [1.354, 0.507, 17.219], [3.023, 7.861, 14.959], [1.529, 7.339, 16.556], [3.915, 0.989, 16.706], [5.164, 6.108, 17.101], [1.244, 4.239, 16.956], [3.943, 7.853, 16.872], [3.434, 0.766, 14.748], [4.541, 9.628, 15.114], [10.288, 9.684, 17.416]]}, "structure_after_r2SCAN": {"cell_angstrom": [10.5, 10.5, 28.0], "elements": "Si O O O O O O O O O Si O Si O O Si Si Si O O O O Si O O O O O Si O O Si O O O Si Si O O O O O O O O Si O Si O O Si Si Si O Si Si Si Si O O Si O O Si O O O Si O O Si O O O Hf Hf Hf O O Hf Hf O O O O Hf O O O Hf O O Hf O O O Hf O O Hf Hf Hf O Hf O O O O Hf O Hf O O O Hf Hf O O O O Hf O Hf O Hf O O O O Hf O O O O O O O Hf O O O O Hf Hf O O O Lu O O Lu O O Nb O Nb", "tags": "101111111000101100001001001001001111110001001000101111111000110011000111211211111111222211121212121221211221222221112122212122121222112111211222111111111111", "positions_angstrom": [[6.711, 4.296, 11.66], [1.604, 3.578, 8.764], [9.034, 1.622, 9.732], [0.329, 3.018, 10.882], [7.831, 5.416, 12.041], [8.107, 9.716, 10.004], [7.206, 0.279, 12.298], [5.978, 4.66, 10.263], [5.54, 9.446, 10.748], [5.848, 6.997, 9.127], [1.526, 3.075, 7.231], [8.261, 9.441, 5.5], [7.929, 1.717, 12.541], [1.726, 1.472, 7.166], [9.876, 6.968, 12.125], [0.601, 8.011, 11.947], [8.939, 3.014, 6.146], [4.393, 4.19, 7.173], [9.164, 0.213, 7.623], [5.529, 4.785, 6.115], [3.993, 1.07, 10.349], [5.599, 0.946, 6.329], [9.341, 0.075, 6.006], [0.363, 9.367, 12.721], [7.541, 5.536, 7.684], [2.897, 3.779, 6.568], [4.31, 1.55, 12.831], [0.413, 10.182, 5.744], [8.28, 0.438, 8.944], [2.034, 7.268, 12.52], [4.138, 5.215, 8.406], [7.196, 8.347, 6.132], [1.568, 5.308, 10.882], [7.469, 8.102, 11.932], [0.718, 0.379, 10.047], [10.286, 1.517, 10.743], [1.43, 9.477, 9.614], [5.651, 4.368, 12.844], [1.435, 9.415, 7.984], [3.192, 10.084, 6.096], [8.231, 4.339, 5.443], [9.569, 1.298, 12.254], [5.116, 2.912, 7.869], [6.744, 0.899, 8.658], [8.406, 6.76, 9.866], [7.1, 5.345, 6.125], [7.702, 2.66, 7.17], [7.386, 6.855, 8.628], [2.936, 9.264, 10.193], [7.171, 6.848, 5.445], [1.622, 3.788, 10.344], [4.942, 5.771, 9.698], [3.258, 1.757, 11.603], [7.386, 2.835, 11.486], [4.313, 10.066, 9.908], [8.403, 6.83, 11.493], [7.076, 9.529, 11.262], [1.708, 10.411, 6.727], [7.702, 8.119, 7.662], [9.097, 1.572, 5.354], [4.522, 4.574, 13.974], [2.159, 1.826, 14.883], [4.488, 10.1, 8.324], [6.295, 1.896, 7.467], [0.666, 8.249, 10.328], [4.717, 6.007, 14.748], [5.653, 8.899, 6.15], [4.717, 10.113, 6.715], [10.487, 3.394, 6.657], [3.006, 3.242, 10.991], [2.716, 5.893, 11.864], [3.985, 6.272, 10.912], [5.128, 6.081, 22.34], [4.086, 6.238, 18.497], [10.892, 6.099, 16.732], [6.566, 9.584, 20.813], [3.129, 0.898, 18.318], [4.647, 3.18, 14.865], [6.771, 9.644, 18.668], [8.017, 0.768, 18.241], [2.993, 4.433, 18.249], [1.841, 1.242, 12.168], [9.825, 5.411, 15.165], [4.271, 2.542, 18.474], [2.686, 6.083, 22.288], [1.316, 2.583, 20.808], [10.378, 9.583, 22.339], [5.452, 0.834, 20.522], [9.55, 3.55, 17.1], [5.514, 2.725, 16.805], [6.822, 0.868, 16.652], [10.701, 7.833, 20.525], [8.282, 7.802, 18.166], [5.453, 7.832, 20.526], [9.232, 9.59, 18.53], [10.702, 4.334, 20.524], [5.605, 9.614, 16.818], [2.686, 2.583, 22.281], [9.832, 1.104, 17.401], [9.232, 4.331, 21.916], [6.569, 2.583, 20.818], [8.112, 4.435, 18.242], [10.378, 6.082, 22.339], [2.943, 7.809, 18.145], [7.035, 2.627, 18.617], [5.452, 4.332, 20.525], [2.728, 0.83, 20.326], [7.784, 2.428, 13.964], [1.317, 6.084, 20.813], [2.686, 9.586, 22.286], [3.98, 4.33, 21.914], [7.937, 2.585, 22.295], [7.98, 4.328, 20.332], [6.895, 6.065, 18.623], [0.71, 0.585, 13.755], [8.83, 3.725, 15.166], [7.98, 0.838, 20.332], [1.661, 2.604, 18.626], [7.979, 7.832, 20.332], [5.127, 9.582, 22.337], [3.98, 0.831, 21.911], [1.554, 6.118, 18.615], [6.566, 6.081, 20.815], [6.967, 8.032, 16.675], [3.981, 7.831, 21.915], [7.937, 9.586, 22.286], [4.534, 4.412, 16.999], [2.73, 4.334, 20.327], [9.934, 7.974, 16.89], [9.231, 7.832, 21.915], [10.38, 2.581, 22.336], [10.701, 0.832, 20.521], [1.489, 9.345, 18.65], [4.128, 9.65, 18.314], [5.127, 2.58, 22.34], [3.127, 4.941, 13.121], [9.374, 5.997, 18.162], [0.834, 2.448, 16.576], [7.937, 6.084, 22.288], [10.269, 2.37, 14.835], [7.128, 4.224, 16.396], [2.729, 7.832, 20.331], [1.317, 9.583, 20.812], [9.232, 0.832, 21.916], [10.47, 10.075, 15.35], [2.52, 9.962, 14.157], [1.732, 0.599, 16.95], [3.362, 7.978, 14.686], [1.917, 7.449, 16.274], [4.309, 1.055, 16.457], [5.567, 6.224, 16.807], [1.673, 4.347, 16.653], [4.341, 7.969, 16.566], [3.774, 0.868, 14.529], [4.908, 9.745, 14.814], [10.669, 9.804, 17.167]]}, "run_times": ["melt and quench of 2 cells with the learned potential PET-MAD, 64 runs (156 atoms): 2,317 to 8,830 s each on 4 vCPUs (AMD EPYC, Intel Xeon).", "r²SCAN relaxation, 128 runs (156 atoms): 82 to 700 s each on 16 vCPUs (AMD EPYC, Intel Xeon).", "HSE06 single point, 4 runs (156 atoms): 394 to 645 s each on 16 vCPUs (AMD EPYC, Intel Xeon)."]}